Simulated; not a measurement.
{"formula": "Zr2Ti3In3", "space_group": "Immm", "property": "electric field gradients and quadrupole couplings", "method": {"name": "r²SCAN", "program": "dft", "known_error": "In our tests on 74 crystals, none a known magnet or with a U, 83 quadrupole couplings lay typically 10% from the measured ones, but small ones can be far off, and in four salts with nearly degenerate d orbitals Fe's Mössbauer splittings were mostly 1.6 to 3 times too large."}, "notes": ["The gradients are for atoms at rest. Vzz is the tensor's principal value of largest size. A coupling is the size of eQVzz/h, for the isotope's tabulated quadrupole moment Q (Stone, IAEA, INDC(NDS)-0833, 2021). A site's number counts its element's sites in the structure's order.", "Spin–orbit coupling is left out, which can move the gradients at and beside In. In our tests it moved some heavy elements' by next to nothing, and Bi's in Bi₂Se₃ by over half.", "The gradients are those of the magnetic state, whose order, uneven filling of the orbitals or slight distortion can give a site a gradient or an asymmetry that the structure's symmetry forbids. Where it makes a site's atoms differ, the largest is given. An NQR line leaves out the hyperfine field of that order, which would split it.", "The remaining notes are on the crystal's structure and ground state.", "r²SCAN can give a metal moments that are too large, or that the real one lacks, and can choose the wrong order."], "caution": "Some of these results are doubtful; see the notes after them.", "structure": {"cell": {"a": 4.204, "b": 4.371, "c": 17.735}, "sites": [["Zr", "4i", 0, 0, 0.2437], ["Ti", "2a", 0, 0, 0], ["Ti", "4j", 0.5, 0, 0.1163], ["In", "2c", 0.5, 0.5, 0], ["In", "4j", 0.5, 0, 0.3761]], "relaxed_in": "r²SCAN", "starting_structure": "a calculated one from the Alexandria database"}, "values": {"sites": {"Zr": {"Vzz_1e21_V_per_m2": 1.27, "asymmetry": 0.36, "isotope": "91Zr", "quadrupole_coupling_size_MHz": 5.4, "highest_NQR_line_MHz": 1.58}, "Ti1": {"Vzz_1e21_V_per_m2": 1.79, "asymmetry": 0.62, "isotope": "49Ti", "quadrupole_coupling_size_MHz": 10.7, "highest_NQR_line_MHz": 2.19}, "Ti2": {"Vzz_1e21_V_per_m2": -2.98, "asymmetry": 0.43, "isotope": "49Ti", "quadrupole_coupling_size_MHz": 17.8, "highest_NQR_line_MHz": 3.74}, "In1": {"Vzz_1e21_V_per_m2": -15.8, "asymmetry": 0.18, "Vzz_axis": "along b", "isotope": "115In", "quadrupole_coupling_size_MHz": 296, "highest_NQR_line_MHz": 49.1}, "In2": {"Vzz_1e21_V_per_m2": -7.18, "asymmetry": 0.32, "Vzz_axis": "along b", "isotope": "115In", "quadrupole_coupling_size_MHz": 134, "highest_NQR_line_MHz": 22.2}}}, "ground_state": {"method": "r²SCAN", "program": "dft", "energy_above_hull_meV_per_atom": 52, "magnetic_order": "antiferromagnetic"}, "notes_on_the_results": {"notes": ["By Löwdin's projections, In1's p orbital along the axis of Vzz holds 1.06 electrons, and the two across it 0.75 each on average; In2's p orbital along the axis of Vzz holds 0.98 electrons, and the two across it 0.84 each on average. These counts move charge from anions to cations, so they compare only between sites with like neighbours, and to about 0.03 electron. In our tests such counts followed large changes of a gradient, but not always those of about 10%.", "At Zr, Ti1 and Ti2, a coarser mesh of k-points may change the gradient by up to a quarter, or by 0.04 × 10²¹ V/m² where it is small."]}, "run_times": {"this_property": ["r²SCAN single point with electric field gradients, 2 runs (16 atoms, spin-polarised): 40 s (288 k-points) and 88 s (600 k-points) on 16 vCPUs (AMD EPYC).", "r²SCAN single point (16 atoms, 288 k-points, spin-polarised): 63 s on 16 vCPUs (AMD EPYC).", "Together these used 51 vCPU-minutes."]}}